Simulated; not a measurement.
{"formula": "Sr8PtAu2N", "space_group": "P2/m", "property": "electric field gradients and quadrupole couplings", "method": {"name": "r²SCAN", "program": "dft", "known_error": "These runs use's own PAW data, which differ from the ground state's."}, "notes": ["The gradients are for atoms at rest. Vzz is the tensor's principal value of largest size. A coupling is the size of eQVzz/h, for the isotope's tabulated quadrupole moment Q (Stone, IAEA, INDC(NDS)-0833, 2021). A site's number counts its element's sites in the structure's order.", "Spin–orbit coupling is left out, which can move the gradients at and beside Pt and Au. In our tests it moved some heavy elements' by next to nothing, and Bi's in Bi₂Se₃ by over half."], "caution": "Some of these results are doubtful; see the notes after them.", "values": {"sites": {"Sr1": {"Vzz_1e21_V_per_m2": 4.42, "asymmetry": 0.93, "isotope": "87Sr", "quadrupole_coupling_size_MHz": 32.6, "highest_NQR_line_MHz": 5.03}, "Sr2": {"Vzz_1e21_V_per_m2": -12.3, "asymmetry": 0.18, "isotope": "87Sr", "quadrupole_coupling_size_MHz": 91.0, "highest_NQR_line_MHz": 15.1}, "Sr3": {"Vzz_1e21_V_per_m2": -7.54, "asymmetry": 0.86, "isotope": "87Sr", "quadrupole_coupling_size_MHz": 55.6, "highest_NQR_line_MHz": 8.69}, "Pt": {"Vzz_1e21_V_per_m2": null}, "Au": {"Vzz_1e21_V_per_m2": -1.73, "asymmetry": 0.18, "Vzz_axis": "along c", "isotope": "197Au", "quadrupole_coupling_size_MHz": 22.9, "highest_NQR_line_MHz": 11.5}, "N": {"Vzz_1e21_V_per_m2": -0.83, "asymmetry": 0.25, "isotope": "14N", "quadrupole_coupling_size_MHz": 0.412, "highest_NQR_line_MHz": 0.335}}}, "structure": {"cell": {"a": 7.044, "b": 8.598, "c": 7.191, "beta": 90.93}, "sites": [["Sr", "2m", 0.2762, 0, 0.6802], ["Sr", "2n", 0.2364, 0.5, 0.7248], ["Sr", "4o", 0.2052, 0.2725, 0.1676], ["Pt", "1a", 0, 0, 0], ["Au", "2l", 0.5, 0.276, 0.5], ["N", "1b", 0, 0.5, 0]], "relaxed_in": "r²SCAN", "starting_structure": "a calculated one from the Alexandria database"}, "ground_state": {"method": "r²SCAN", "program": "dft", "energy_above_hull_meV_per_atom": 52, "magnetic_order": "none"}, "notes_on_the_results": {"notes": ["In 10²¹ V/m², Vzz comes out as +11.8 (asymmetry 0.10) at Pt. That isn't given as a value, since it's what is left of large parts that cancel, on which our codes have disagreed.", "At Au, a coarser mesh of k-points changes the gradient by 20%.", "By Löwdin's projections in the DFT code, Au's d orbitals hold 9.69 electrons, and dxy + dx²−y² − (dxz + dyz)/2 − dz² is +0.01, with z along the axis of Vzz. These counts move charge from anions to cations, so they compare only between sites with like neighbours, and to about 0.03 electron. A positive imbalance makes Vzz more positive, but uneven p orbitals, which aren't counted, often outweigh it.", "The gradient at Au is less sure than the known error says. Those of linear gold(I) were 11 to 38% too small, and those of square-planar gold(III) up to 1.9 mm/s off, most of all where the measured one is near zero.", "At Sr1, Sr2, Sr3 and N, a coarser mesh of k-points may change the gradient by up to a quarter, or by 0.04 × 10²¹ V/m² where it is small.", "Where the asymmetry is near 1, Vzz's sign and axis say little."]}, "run_times": {"this_property": ["r²SCAN single point with electric field gradients (12 atoms, 450 k-points): 2.8 min on 4 vCPUs (Intel Xeon).", "r²SCAN single point with electric field gradients on a coarser k-mesh as a check (12 atoms, 200 k-points): 86 s on 4 vCPUs (Intel Xeon).", "r²SCAN single point (12 atoms, 200 k-points): 25 s on 16 vCPUs (Intel Xeon).", "Together these used 23 vCPU-minutes."]}}